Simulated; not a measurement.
{"series": "adsorption of a growth species, as the face changes (reaction: As₄(g) → As₄*; crystal: InP; cover: none)", "what_changes": "the face", "about": "These values are gathered from the members' own records, and the series may have further members that aren't given here. A pair of members is compared in the methods that have both. The methods disagree on it if two put it in opposite orders, each by more than any stated margin, and it's otherwise too close to tell if one is within that margin. Signs are counted likewise. A percentage is null where the mean size is within the margin. Agreement between methods doesn't show that they're right.", "quantities": [{"quantity": "the adsorption energy, in eV", "methods_and_checks": ["Plane-wave PAW DFT on slabs in the DFT code, with no zero-point terms. A learned potential proposed the structures, r²SCAN+rVV10 converged them, and any other method is a single point on those. This sort of step hasn't been checked against measurements. Where 17 of our saddles' energies from the gas were set against experiments, mostly for small molecules on silicon and metals, r²SCAN+rVV10 was off by 0.38 eV on average (70% of their mean size), and too low in 16. On the same structures the error was 0.30 eV (55%) in rev-vdW-DF2, 0.28 eV (51%) in RPBE. RPBE has no dispersion term, so can put a state that dispersion binds, as it does a large adsorbed molecule, far too high. The methods' agreement is therefore also counted without it."], "members": [{"member": "(001)-2×4 with mixed dimers", "r²SCAN+rVV10": -0.92, "HSE06-D3(BJ)": -1.32, "rev-vdW-DF2": -0.88, "RPBE": 0.02, "ωB97M-V": -0.85}, {"member": "(111)A-2×2", "r²SCAN+rVV10": -0.67, "HSE06-D3(BJ)": -0.99, "rev-vdW-DF2": -0.62, "RPBE": 0.13, "ωB97M-V": -0.74}], "agreement": {"margin": 0.03, "all methods but RPBE": {"on_each_member's_sign": {"agree": 2, "disagree": 0}, "on_each_pair's_order": {"agree": 1, "disagree": 0}}, "all methods": {"on_each_member's_sign": {"agree": 0, "disagree": 1, "too_close_to_tell": 1}, "on_each_pair's_order": {"agree": 1, "disagree": 0}}, "HSE06-D3(BJ) against r²SCAN+rVV10": {"on_each_member's_sign": {"agree": 2, "disagree": 0}, "on_each_pair's_order": {"agree": 1, "disagree": 0}, "mean_difference": -0.36, "mean_absolute_difference_as_percent_of_the_mean_size": 45.3, "mean_absolute_difference_in_changes_between_members_as_percent_of_their_mean_size": 32.0}, "rev-vdW-DF2 against r²SCAN+rVV10": {"on_each_member's_sign": {"agree": 2, "disagree": 0}, "on_each_pair's_order": {"agree": 1, "disagree": 0}, "mean_difference": 0.045, "mean_absolute_difference_as_percent_of_the_mean_size": 5.7, "mean_absolute_difference_in_changes_between_members_as_percent_of_their_mean_size": 4.0}, "ωB97M-V against r²SCAN+rVV10": {"on_each_member's_sign": {"agree": 2, "disagree": 0}, "on_each_pair's_order": {"agree": 1, "disagree": 0}, "mean_difference": 0.0, "mean_absolute_difference_as_percent_of_the_mean_size": 8.8, "mean_absolute_difference_in_changes_between_members_as_percent_of_their_mean_size": 56.0}, "RPBE against r²SCAN+rVV10": {"on_each_member's_sign": {"agree": 0, "disagree": 1, "too_close_to_tell": 1}, "on_each_pair's_order": {"agree": 1, "disagree": 0}, "mean_difference": 0.87, "mean_absolute_difference_as_percent_of_the_mean_size": 109.4, "mean_absolute_difference_in_changes_between_members_as_percent_of_their_mean_size": 56.0}}}]}